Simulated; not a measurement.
{"formula": "C16H6Cl2N4", "space_group": "P2_1/c", "property": "electric field gradients and quadrupole couplings", "method": {"name": "r²SCAN+rVV10", "program": "dft", "known_error": "In our tests on 74 crystals, 83 quadrupole couplings of various elements lay typically 10% from the measured ones, and within 25% four times in five, though small ones can be far off."}, "notes": ["The gradients are for atoms at rest. Vzz is the tensor's principal value of largest size. A coupling is the size of eQVzz/h, for the isotope's tabulated quadrupole moment Q (Stone, IAEA, INDC(NDS)-0833, 2021). A site's number counts its element's sites in the structure's order.", "Our tests had no ²H, and no ¹⁴N in a molecule. Where water or a CH₃, NH₃ or NH₄ group turns, a measured coupling is an average, and can be far smaller."], "caution": "Some of these results are doubtful; see the notes after them.", "values": {"sites": {"C1": {"Vzz_1e21_V_per_m2": -3.58, "asymmetry": 0.42}, "C2": {"Vzz_1e21_V_per_m2": -2.35, "asymmetry": 0.91}, "C3": {"Vzz_1e21_V_per_m2": 2.88, "asymmetry": 0.28}, "C4": {"Vzz_1e21_V_per_m2": 2.72, "asymmetry": 0.28}, "C5": {"Vzz_1e21_V_per_m2": -2.28, "asymmetry": 0.86}, "C6": {"Vzz_1e21_V_per_m2": 2.76, "asymmetry": 0.32}, "C7": {"Vzz_1e21_V_per_m2": 2.67, "asymmetry": 0.28}, "C8": {"Vzz_1e21_V_per_m2": 2.94, "asymmetry": 0.18}, "H1": {"Vzz_1e21_V_per_m2": 2.83, "asymmetry": 0.06, "isotope": "2H", "quadrupole_coupling_size_MHz": 0.196, "highest_NQR_line_MHz": 0.15}, "H2": {"Vzz_1e21_V_per_m2": 2.7, "asymmetry": 0.07, "isotope": "2H", "quadrupole_coupling_size_MHz": 0.187, "highest_NQR_line_MHz": 0.143}, "H3": {"Vzz_1e21_V_per_m2": 2.87, "asymmetry": 0.05, "isotope": "2H", "quadrupole_coupling_size_MHz": 0.199, "highest_NQR_line_MHz": 0.152}, "N1": {"Vzz_1e21_V_per_m2": -9.66, "asymmetry": 0.31, "isotope": "14N", "quadrupole_coupling_size_MHz": 4.77, "highest_NQR_line_MHz": 3.95}, "N2": {"Vzz_1e21_V_per_m2": -9.81, "asymmetry": 0.34, "isotope": "14N", "quadrupole_coupling_size_MHz": 4.85, "highest_NQR_line_MHz": 4.05}, "Cl": {"Vzz_1e21_V_per_m2": 35.4, "asymmetry": 0.18, "Vzz_axis": "towards a neighbouring C", "isotope": "35Cl", "quadrupole_coupling_size_MHz": 69.9, "highest_NQR_line_MHz": 35.1}}}, "structure": {"cell": {"a": 3.69, "b": 19.114, "c": 8.999, "beta": 104.12}, "sites": [["C", "4e", 0.0477, 0.1445, 0.0205], ["C", "4e", 0.0729, 0.068, 0.812], ["C", "4e", 0.098, 0.5017, 0.1181], ["C", "4e", 0.1169, 0.5485, 0.9878], ["C", "4e", 0.1419, 0.618, 0.7937], ["C", "4e", 0.1584, 0.6943, 0.5804], ["C", "4e", 0.1621, 0.0824, 0.9691], ["C", "4e", 0.2531, 0.6803, 0.7351], ["H", "4e", 0.2405, 0.7433, 0.5374], ["H", "4e", 0.329, 0.0456, 0.0487], ["H", "4e", 0.4158, 0.7176, 0.8146], ["N", "4e", 0.1996, 0.0056, 0.7653], ["N", "4e", 0.2407, 0.6078, 0.9504], ["Cl", "4e", 0.1676, 0.1607, 0.2153]], "relaxed_in": "r²SCAN+rVV10", "starting_structure": "a measured one from the Crystallography Open Database"}, "ground_state": {"method": "r²SCAN+rVV10", "program": "dft", "energy_above_hull_meV_per_atom": 372, "magnetic_order": "none"}, "notes_on_the_results": {"notes": ["By Löwdin's projections, Cl's p orbital along the axis of Vzz holds 1.26 electrons, and the two across it 1.93 each on average. These counts move charge from anions to cations, so they compare only between sites with like neighbours, and to about 0.03 electron. In our tests such counts followed large changes of a gradient, but not always those of about 10%.", "Where the asymmetry is near 1, Vzz's sign and axis say little.", "The remaining notes are on the crystal's structure and ground state.", "Its volume ends 6% smaller than in the measured structure from which it began. The calculation leaves out thermal and zero-point expansion.", "In our tests on crystals of molecules, so narrow a gap in r²SCAN+rVV10 was typically 25 to 40% narrower than HSE06's, which may itself be too narrow."]}, "run_times": {"this_property": ["r²SCAN+rVV10 single point with electric field gradients (56 atoms, 80 k-points): 24 s on 16 vCPUs (AMD EPYC).", "r²SCAN+rVV10 single point (56 atoms, 80 k-points): 36 s on 16 vCPUs (AMD EPYC).", "Together these used 16 vCPU-minutes."]}}